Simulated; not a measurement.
{"formula": "Cs3Na3CdBr8", "space_group": "R-3m", "property": "relaxed structure and formation energy", "method": {"name": "r²SCAN+rVV10", "program": "dft"}, "notes": ["A learned potential took the relaxation's first steps, and DFT finished it. No distortion of lower symmetry was looked for, except any that an order of spins or orbitals brings, so the crystal may be unstable against one.", "The hull is built from a list of measured and predicted phases of these elements, in the same method. Most of those were relaxed by a learned potential and then loosely by DFT, which in a few left the potential's cell as it was.", "A label such as Br1 counts that element's sites, in the structure's order.", "The formation energy is relative to bcc Cs, bcc Na, hcp Cd and solid Br₂.", "Our list of phases has no other structure of this formula, so none was compared.", "The gap of a halide in r²SCAN+rVV10 is typically 25 to 35% too narrow, by our tests."], "structure": {"cell": {"a": 8.658, "c": 24.654}, "sites": [["Cs", "9d", 0.5, 0, 0.5], ["Na", "9e", 0.5, 0, 0], ["Cd", "3a", 0, 0, 0], ["Br", "6c", 0, 0, 0.2681], ["Br", "18h", 0.1574, 0.8426, 0.0625]], "relaxed_in": "r²SCAN+rVV10", "before_relaxation": {"source": "a calculated one from the Alexandria database", "space_group": "R-3m", "cell": {"a": 8.96, "c": 24.785}, "sites": [["Cs", "9d", 0.5, 0, 0.5], ["Na", "9e", 0.5, 0, 0], ["Cd", "3a", 0, 0, 0], ["Br", "6c", 0, 0, 0.2671], ["Br", "18h", 0.155, 0.845, 0.0623]]}}, "values": {"formation_energy_eV_per_atom": -1.706, "energy_above_hull_meV_per_atom": 63, "cohesive_energy_eV_per_atom": 2.97, "band_gap_eV": 3.8, "gap_is_direct": false, "least_direct_gap_eV": 3.85, "density_g_per_cm3": 3.8, "volume_Å3_per_atom": 35.56, "magnetic_order": "none", "dimensions_of_bonding": 3, "is_polar": false, "nearest_neighbours_Å": {"Cd–Br": 2.82, "Na–Br": 2.97, "Cs–Br": 3.53}, "neighbours": {"Cs": "6 Br (2 at 3.53 and 4 at 3.54 Å)", "Na": "6 Br (2 at 2.97 and 4 at 3.00 Å) [NaBr₆ octahedron, angles 81 to 99°]", "Cd": "6 Br at 2.82 Å [CdBr₆ octahedron]", "Br1": "3 Na at 2.97 Å and 3 Cs at 3.53 Å", "Br2": "1 Cd at 2.82 Å, 2 Na at 3.00 Å and 2 Cs at 3.54 Å"}, "lowest_mixture_of_other_formulas": [{"formula": "NaBr", "space_group": "Fm-3m", "share_of_atoms": 0.4, "formation_energy_eV_per_atom": -1.8, "structure_is_from": "the Materials Project"}, {"formula": "CsCdBr3", "space_group": "P6_3/mmc", "share_of_atoms": 0.333, "formation_energy_eV_per_atom": -1.498, "structure_is_from": "the Materials Project"}, {"formula": "CsBr", "space_group": "Pm-3m", "share_of_atoms": 0.267, "formation_energy_eV_per_atom": -2.06, "structure_is_from": "the Materials Project"}], "energy_above_that_mixture_meV_per_atom": 63}, "notes_on_the_results": {"notes": ["Through its 6 Br, Na shares edges with 4 Na and 2 Cd. Through its 6 Br, Cd shares edges with 6 Na. That count leaves out Cs.", "No moments survive from a start with parallel spins.", "The band gap is indirect, from the zone-boundary point k = (0, 0.5, 1) to Γ. The least direct gap lies at Γ. Here k is in the reciprocal axes of the conventional cell."], "on_the_method": {"known_error": "On compounds with a large volume per atom in our tests, it missed measured formation enthalpies by 0.06 eV per atom and volumes by 1.7% on average. Its competing phases and elements may have used any of our builds. Put on one zero, their energies agreed within 0.13 meV per atom in nine of ten, but about one magnetic run in fifty ended in another state."}}, "run_times": {"relaxation_and_ground_state": ["The learned potential PET-MAD, first guess at the structure, which DFT may not use (15 atoms): 9 s on 4 vCPUs (AMD EPYC).", "r²SCAN+rVV10 single point (15 atoms, 25 k-points, spin-polarised): 22 s on 4 vCPUs (Intel Xeon).", "r²SCAN+rVV10 relaxation, 2 runs (15 atoms): 9 s (25 k-points, 5 steps) and 9 s (108 k-points, 2 steps) on 16 vCPUs (Intel Xeon).", "r²SCAN+rVV10 single point with band energies, 2 runs (15 atoms, 25 k-points): 9 s (bands at 19 k-points) and 12 s (bands at 28 k-points) on 16 vCPUs (Intel Xeon).", "Together these used 12 vCPU-minutes."]}}